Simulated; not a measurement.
{"formula": "Fe2NiPdN", "space_group": "P4/mmm", "property": "orbital make-up of the electronic states", "method": {"name": "r²SCAN, with Löwdin's projections of the states", "program": "our DFT code", "known_error": "In our tests on 61 crystals, our DFT code and VASP agreed within 0.05 eV on a centre and 1 point on a share nine times in ten, but another choice of orbitals often changes a share by 10 to 60% of itself, and typically moves a centre by 0.1 eV, or by 0.3 for an early metal's d and 0.7 for a metal's p."}, "notes": ["Our DFT code projects the states on free atoms' orbitals, made orthogonal by Löwdin's method, and our own script averages over energy, so counts and shares are approximate.", "A shell's centre is the mean energy of the middle 80% of its filled states, over all its element's atoms, and its marks are the means around their 10% and 90% points. Its count includes its share of the bonds, so a formally empty shell has one too.", "What a shell has below the lowest energy that is counted, as in the 2s bands of N, O and F, is left out, so its count can be short.", "Energies are from the Fermi level, and states are counted down to −12 eV. A shell may have gaps between its marks, so its centre is a mean and needn't be a level. Weight in a distant band can pull a mark far out, and the centre too.", "Densities of states are of both spins, and are converged to about 5%, except beside narrow peaks and in dips. Those at the Fermi level are averaged over about 0.1 eV, so beside a steep edge they take in its tail.", "The rest of the states lies in shells that aren't named, such as most elements' outer s, or in no orbital, as between the atoms. Most metals' empty p shells aren't projected on, so their neighbours' counts and shares take in part of that weight.", "The remaining notes are on the crystal's structure and ground state.", "r²SCAN can give a metal moments that are too large, or that the real one lacks, and can choose the wrong order."], "structure": {"cell": {"a": 3.862, "c": 3.766}, "sites": [["Fe", "2e", 0, 0.5, 0.5], ["Ni", "1a", 0, 0, 0], ["Pd", "1c", 0.5, 0.5, 0], ["N", "1b", 0, 0, 0.5]], "relaxed_in": "r²SCAN", "starting_structure": "a calculated one from the Alexandria database"}, "values": {"filled_shells": {"Fe 3d": {"electrons_per_atom": 6.5, "centre_eV": -3.46, "lower_mark_eV": -6.0, "upper_mark_eV": -1.0}, "Ni 3d": {"electrons_per_atom": 8.7, "centre_eV": -1.97, "lower_mark_eV": -4.6, "upper_mark_eV": -0.7}, "Pd 4d": {"electrons_per_atom": 9.4, "centre_eV": -3.37, "lower_mark_eV": -5.0, "upper_mark_eV": -1.6}, "N 2p": {"electrons_per_atom": 4.4, "centre_eV": -6.55, "lower_mark_eV": -8.2, "upper_mark_eV": -2.2}}, "states_at_the_fermi_level_per_eV_per_atom": 0.63, "mean_states_per_eV_per_atom_in_ranges_from_the_fermi_level": {"−1.5 to 0 eV": 0.92, "−0.3 to 0 eV": 0.6, "0 to 0.3 eV": 0.63, "0 to 1.5 eV": 0.74}, "shares_at_the_fermi_level_percent": {"Fe 3d": 52, "Ni 3d": 25, "Pd 4d": 13, "N 2p": 5, "the rest": 5}, "states_at_the_fermi_level_per_eV_per_atom_of_its_element": {"Fe 3d": 0.81, "Ni 3d": 0.8, "Pd 4d": 0.4, "N 2p": 0.14}}, "ground_state": {"method": "r²SCAN", "program": "our DFT code", "energy_above_hull_meV_per_atom": 0, "magnetic_order": "ferromagnetic"}, "notes_on_the_results": {"notes": ["Within 1.5 eV of the Fermi level the density of states, per eV and atom and averaged over about 0.1 eV, is highest (1.66) at the lower end of that range. Within 1.5 eV of the Fermi level it is lowest (0.55) at the upper end of that range."]}, "run_times": {"this_property": ["Our DFT code, r²SCAN single point with density of states (5 atoms, 810 k-points, 17×17×17 k-mesh for the density of states, spin-polarised): 21 s on 16 vCPUs (AMD EPYC)."]}}